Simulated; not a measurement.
{"series": "The resistivity of foreign atoms on the Si site of RhSi (B20)", "what_changes": "the foreign element", "about": "These values are gathered from the members' own records, and the series may have further members that aren't given here. A pair of members is compared in the methods that have both. The methods disagree on it if two put it in opposite orders, each by more than any stated margin, and it's otherwise too close to tell if one is within that margin. Signs are counted likewise. A percentage is null where the mean size is within the margin. Agreement between methods doesn't show that they're right.", "quantities": [{"quantity": "the added resistivity in the dilute limit, in µΩ·cm per at.%, as a mean over directions", "methods_and_checks": ["The cold residual resistivity of a lone relaxed defect, by plane-wave PAW DFT, with no spin–orbit coupling. This method passed its lab check on elemental metals. The main method differed from the measured residual resistivities of 67 solutes and vacancies, in 12 elemental metals, by 30% on average, where our limit for passing is 35%. The 6 vacancies were off by a factor of 1.6 on average (5 too high), and the 12 solutes in cobalt by a factor of 1.6 on average (11 too low). The worst was a magnetic solute, too low by a factor of 4.9 in r²SCAN, but within a quarter in three other functionals. The main method differed from 6 less certain values, among them Ru's only two, by a factor of 2.3 on average. We found no measurement for Rh, Ir or a compound."], "members": [{"member": "C bound to a vacancy on the Si site", "note": "Defects add very much in this crystal, as they do in semimetals. The value is only the slope at vanishing concentration, with the pure, cold crystal's Fermi level. A whole at.% would shift and blur the bands, and may add far less, as it may at room temperature.", "r²SCAN": 95.6, "PBEsol": 89.0, "RPBE": 101.0, "LAK": 101.0}, {"member": "N bound to a vacancy on the Si site", "note": "Defects add very much in this crystal, as they do in semimetals. The value is only the slope at vanishing concentration, with the pure, cold crystal's Fermi level. A whole at.% would shift and blur the bands, and may add far less, as it may at room temperature.", "r²SCAN": 323.0, "PBEsol": 323.0, "RPBE": 318.0, "LAK": 318.0}, {"member": "O bound to a vacancy on the Si site", "note": "Defects add very much in this crystal, as they do in semimetals. The value is only the slope at vanishing concentration, with the pure, cold crystal's Fermi level. A whole at.% would shift and blur the bands, and may add far less, as it may at room temperature.", "r²SCAN": 530.0, "PBEsol": 534.0, "RPBE": 486.0, "LAK": 523.0}, {"member": "Cl", "note": "Defects add very much in this crystal, as they do in semimetals. The value is only the slope at vanishing concentration, with the pure, cold crystal's Fermi level. A whole at.% would shift and blur the bands, and may add far less, as it may at room temperature. In r²SCAN, PBEsol and LAK the program warns that the defect's disturbance fills the supercell.", "r²SCAN": 204.0, "PBEsol": 188.0, "RPBE": 189.0, "LAK": 213.0}], "agreement": {"margin": 0.1, "all methods": {"on_each_member's_sign": {"agree": 4, "disagree": 0}, "on_each_pair's_order": {"agree": 6, "disagree": 0}}, "PBEsol against r²SCAN": {"on_each_member's_sign": {"agree": 4, "disagree": 0}, "on_each_pair's_order": {"agree": 6, "disagree": 0}, "mean_difference": -4.65, "mean_absolute_difference_as_percent_of_the_mean_size": 2.3, "mean_absolute_difference_in_changes_between_members_as_percent_of_their_mean_size": 4.7}, "RPBE against r²SCAN": {"on_each_member's_sign": {"agree": 4, "disagree": 0}, "on_each_pair's_order": {"agree": 6, "disagree": 0}, "mean_difference": -14.6, "mean_absolute_difference_as_percent_of_the_mean_size": 6.0, "mean_absolute_difference_in_changes_between_members_as_percent_of_their_mean_size": 11.1}, "LAK against r²SCAN": {"on_each_member's_sign": {"agree": 4, "disagree": 0}, "on_each_pair's_order": {"agree": 6, "disagree": 0}, "mean_difference": 0.6, "mean_absolute_difference_as_percent_of_the_mean_size": 2.3, "mean_absolute_difference_in_changes_between_members_as_percent_of_their_mean_size": 4.1}}}]}